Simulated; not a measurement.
{"formula": "Zr3Co2RuGa3", "space_group": "P-62m", "property": "magnetocrystalline anisotropy and orbital moments", "method": {"name": "r²SCAN with spin–orbit coupling, in the projected form, by second variation, summed by tetrahedra, without the spins' canting", "program": "dft", "known_error": "On 20 ferromagnetic metals in our tests, given their measured structures and orders, it had the measured easy direction for 16 and the anisotropy constant within a factor of two for 10, but another order can reverse its sign. r²SCAN has no unique form for spins that can tilt. On 60 random magnets with small cells, in the DFT code but with smearing, older PAW data and coarser k-meshes, the spin–orbit part in its multicollinear form, which we trust less, differed from the projected form's by a median of 21%, and had the other sign for 6."}, "notes": ["The anisotropy is for 0 K, and includes the dipolar energy. We haven't tested the orbital moments against measurements.", "The remaining notes are on the crystal's structure and ground state.", "r²SCAN puts the magnetic metals Cr, Fe and Co too low in energy beside many of their compounds, so one that has been made can seem unstable, most of all where that element is among its competing phases.", "r²SCAN can give a metal moments that are too large, or that the real one lacks, and can choose the wrong order."], "structure": {"cell": {"a": 7.126, "c": 3.263}, "sites": [["Zr", "3f", 0.3951, 0, 0], ["Co", "2d", "1/3", "2/3", 0.5], ["Ru", "1a", 0, 0, 0], ["Ga", "3g", 0.7193, 0, 0.5]], "relaxed_in": "r²SCAN", "starting_structure": "a calculated one from the Open Quantum Materials Database"}, "values": {"anisotropy_constant_MJ_per_m3": 0.54, "anisotropy_energy_meV_per_magnetic_atom": 0.24, "easy_axis": "c", "direction_is_clear_of_the_k_point_error": true, "orbital_moments_μB": {"spins along c": {"Co": 0.051}, "spins along a": {"Co": 0.051}}}, "ground_state": {"method": "r²SCAN", "program": "dft", "energy_above_hull_meV_per_atom": 26, "magnetic_order": "antiferromagnetic"}, "notes_on_the_results": {"notes": ["In the calculated order, spins are parallel out to 3.26 Å, and opposed in all of the Co–Co pairs at 4.11 Å and in all at 5.25 Å. The real crystal's pattern can be another.", "Spin–orbit coupling is added to the collinear state by second variation. In r²SCAN the spin moments within atomic spheres are Co ±1.06 μB.", "The easy axis is c. Spins at right angles to it, along a, cost 0.240 meV per magnetic atom more, so K = 0.54 MJ/m³, to within about 0.07 from the k-points and how they are summed.", "In meV per magnetic atom, the energy along a less that along c is made of +0.198 from spin–orbit coupling in second variation with smearing, +0.039 from removing the smearing and +0.004 from the dipolar fields between the atoms (without a sample's shape). Half the change in each element's spin–orbit energy is Zr +0.018, Co +0.138, Ru +0.023, Ga +0.016. That splits what two elements cause together equally between them, and would add up to the first part if second order were exact.", "Orbital moments are means over a site's atoms, projected on orthogonalised (Löwdin) atomic orbitals, in second variation, and positive where parallel to the atom's spin.", "The dipolar part is summed over the spin density of the run without spin–orbit coupling. It leaves out each atom's field on itself, taking an atom to be all the points that lie nearest to it. With touching spheres as the atoms, it would be +0.003 meV per magnetic atom, in place of +0.004.", "In its projected form, r²SCAN sees the spin density only along the direction that is being tested, so a tilt of the spins away from that direction has no exchange field. Symmetry lets the spins cant when they lie along some of these directions. The projected form leaves out the energy of that canting, which can exceed the whole anisotropy, and reverse its sign.", "The finest k-mesh has 2,592 points. The directions' energies are summed on it by tetrahedra, which have no smearing but converge more slowly with the k-mesh. The density, the spin and orbital moments and the elements' shares have a Gaussian smearing of 0.1 eV. The PAW data and the cutoff, of 561 eV, are the defaults of the DFT code."]}, "run_times": {"this_property": ["r²SCAN single point (9 atoms, 324 k-points, spin-polarised): 44 s on 4 vCPUs (Intel Xeon).", "NumPy and SciPy, dipolar sum over the spin density: 8 s on 4 vCPUs (Intel Xeon).", "r²SCAN single point with force-theorem magnetic anisotropy, continued from the converged state (9 atoms, 324 k-points, 2,592-point k-mesh for the non-self-consistent bands, spin-polarised): 5.8 min on 4 vCPUs (Intel Xeon).", "Together these used 27 vCPU-minutes."]}}